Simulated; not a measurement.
{"formula": "Sc6RhIr5", "space_group": "Cmmm", "property": "electric field gradients and quadrupole couplings", "method": {"name": "r²SCAN", "program": "dft", "known_error": "In our tests on 74 crystals, 83 quadrupole couplings of various elements lay typically 10% from the measured ones, and within 25% four times in five, though small ones can be far off."}, "notes": ["Spin–orbit coupling is left out, which can move the gradients at and beside Ir. In our tests it moved some heavy elements' by next to nothing, and Bi's in Bi₂Se₃ by over half."], "caution": "Some of these results are doubtful; see the notes after them.", "values": {"sites": null}, "structure": {"cell": {"a": 4.543, "b": 13.629, "c": 6.418}, "sites": [["Sc", "4k", 0, 0, 0.2493], ["Sc", "8n", 0, 0.3335, 0.2492], ["Rh", "2b", 0.5, 0, 0], ["Ir", "2c", 0.5, 0, 0.5], ["Ir", "4i", 0, 0.1665, 0], ["Ir", "4j", 0, 0.1668, 0.5]], "relaxed_in": "r²SCAN", "starting_structure": "a calculated one from the Alexandria database"}, "ground_state": {"method": "r²SCAN", "program": "dft", "energy_above_hull_meV_per_atom": 2, "magnetic_order": "none"}, "notes_on_the_results": {"notes": ["The gradients are for atoms at rest. Vzz is the tensor's principal value of largest size, in 10²¹ V/m², and η its asymmetry. C_Q is the size of eQVzz/h, for ¹⁹¹Ir, which has spin 3/2 and Q = +816 mb (Stone, IAEA, INDC(NDS)-0833, 2021). A site's number counts its element's sites in the structure's order. None is given as a value, since a gradient at Ir didn't settle.", "The gradient at Ir1 didn't settle, since its Vzz of about −1.48 changes by 0.62 on a coarser mesh of k-points.", "At Ir2, Vzz = +0.74 along c and η = 0.24, so ¹⁹¹Ir has C_Q = 14.6 MHz and its NQR line at 7.37 MHz.", "The gradient at Ir3 didn't settle, since its Vzz of about −0.31 changes by 0.31 on a coarser mesh of k-points.", "By Löwdin's projections, Ir2's d orbitals hold 8.13 electrons, and dxy + dx²−y² − (dxz + dyz)/2 − dz² is +0.03, with z along the axis of Vzz. These counts move charge from anions to cations, so they compare only between sites with like neighbours, and to about 0.03 electron. A positive imbalance makes Vzz more positive, but uneven p orbitals, which aren't counted, often outweigh it.", "Vzz at other sites: Sc1 +0.56 (with η = 0.87, so of unsure sign), Sc2 +0.45, Rh −0.62.", "At another element's site that isn't called unsure, a coarser mesh of k-points may change the gradient by up to a quarter, or by 0.04 × 10²¹ V/m² where it is small."]}, "run_times": {"this_property": ["r²SCAN single point with electric field gradients (12 atoms, 960 k-points, 800 eV cutoff): 59 s on 16 vCPUs (AMD EPYC).", "r²SCAN single point with electric field gradients (12 atoms, 432 k-points, 800 eV cutoff): 1.8 min on 4 vCPUs (AMD EPYC).", "r²SCAN single point (12 atoms, 432 k-points): 43 s on 4 vCPUs (AMD EPYC).", "Together these used 26 vCPU-minutes."]}}